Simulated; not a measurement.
{"formula": "LaAcN2", "space_group": "R-3m", "property": "band gap", "method": {"name": "HSE06, without phonons or spin–orbit coupling, but for the values that name the coupling", "program": "dft", "known_error": "In our tests on 27 semiconductors to which it gave under 1 eV, HSE06 missed the measured gap by 0.2 eV on average."}, "notes": ["The change that spin–orbit coupling makes to the gap is from HSE06 made self-consistent with it.", "In our tests on 16 gaps under 4 eV, HSE06 with the coupling was 0.2 eV narrower than measured on average, and it can be 1 eV narrower in an ionic crystal.", "Coordinates of k are in the reciprocal axes of the conventional cell."], "values": {"band_gap_eV": 0.68, "gap_type": "direct", "valence_top_at": "zone-boundary point k = (0, 0.5, 1)", "conduction_bottom_at": "zone-boundary point k = (0, 0.5, 1)", "least_direct_gap_eV": 0.68, "band_gap_with_spin_orbit_eV": 0.48, "least_direct_gap_with_spin_orbit_eV": 0.48}, "structure": {"cell": {"a": 3.831, "c": 18.791}, "sites": [["La", "3a", 0, 0, 0], ["Ac", "3b", 0, 0, 0.5], ["N", "6c", 0, 0, 0.2529]], "relaxed_in": "r²SCAN", "starting_structure": "a calculated one from the Alexandria database"}, "ground_state": {"method": "r²SCAN", "program": "dft", "energy_above_hull_meV_per_atom": 22, "band_gap_eV": 0.11, "band_gap_with_spin_orbit_eV": 0.0, "magnetic_order": "none"}, "notes_on_the_results": {"notes": ["The remaining notes are on the crystal's structure and ground state.", "Spin–orbit coupling takes the ground state's density of states at the Fermi level from 0.00 to 0.02 per eV per atom."]}, "run_times": {"this_property": ["HSE06 single point with band energies, 2 runs (4 atoms, 196 k-points): 14 s (bands at 1 k-point) and 18 s (bands at 5 k-points) on 16 vCPUs.", "HSE06+SOC single point with band energies, 2 runs (4 atoms, 196 k-points): 70 min (bands at 5 k-points) and 1.7 h (bands at 1 k-point) on 32 vCPUs (Intel Xeon).", "Together these used 92 vCPU-hours."]}}